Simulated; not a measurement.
{"formula": "Y3Ga5O12", "space_group": "Ia-3d", "property": "Bader charges", "method": {"name": "r²SCAN, with Bader's analysis of the density", "program": "our DFT code", "known_error": "In our tests on over 100 crystals, our DFT code's and VASP's mean charges of an element differed by 0.01 e in the median, and by about 0.3 e at most, in perchlorates, where our DFT code's match a calculation with all the electrons."}, "notes": ["Sites are numbered by element in the order of the structure's list, and are given only where an element's atoms differ by 0.05 e or more.", "A Bader charge is not an oxidation state: in a salt it's usually smaller, and in an alloy it also counts how the atoms share the space.", "Our own script averages the atoms' charges, and gives any maximum of the density on a bond between two like atoms of a non-metal or metalloid to those atoms.", "The remaining notes are on the crystal's structure and ground state.", "The gap in r²SCAN is typically 20 to 30% too narrow, by our tests."], "structure": {"cell": {"a": 12.282}, "sites": [["Y", "24c", 0.125, 0, 0.25], ["Ga", "16a", 0, 0, 0], ["Ga", "24d", 0.375, 0, 0.25], ["O", "96h", 0.0276, 0.0552, 0.6499]], "relaxed_in": "r²SCAN", "starting_structure": "a measured one from the Crystallography Open Database"}, "values": {"mean_charges_e": {"Y": 2.28, "Ga": 1.95, "O": -1.38}, "charges_of_unlike_sites_e": {"Ga1": 2.03, "Ga2": 1.9}, "mean_basin_volumes_Å3": {"Y": 12.0, "Ga": 8.0, "O": 13.0}}, "ground_state": {"method": "r²SCAN", "program": "our DFT code", "energy_above_hull_meV_per_atom": 0, "magnetic_order": "none"}, "run_times": {"this_property": ["Our DFT code, r²SCAN single point with Bader charges (80 atoms, 4×4×4 k-mesh): 37 s on 16 vCPUs (AMD EPYC)."]}}